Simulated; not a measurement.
{"formula": "AgInTe2", "space_group": "Pna2_1", "property": "refractive index and optical absorption", "method": {"name": "r²SCAN+rVV10 by independent particles, moved to HSE06's gap, without excitons, local fields, phonons or spin–orbit coupling", "program": "dft", "known_error": "In our tests on 54 crystals with direct gaps over 1.2 eV, it missed the refractive index measured below the gap by 3% on average, while Abbe numbers were about a quarter too high, and absorption near the edge was often only half the measured."}, "notes": ["If p, d or f levels of Te form a band edge, spin–orbit coupling mixes them, which can shrink the spread between polarisations.", "The onsets share the error of HSE06's gap. In our tests on 80 compounds of Cu or Ag, HSE06 missed the measured gap by 0.35 eV on average, and was usually too narrow.", "The remaining notes are on the crystal's structure and ground state.", "r²SCAN+rVV10 puts Cu's and Ag's filled d levels too high, so such a compound's gap is typically 0.6 to 1.1 eV too narrow, and can close.", "With spin–orbit coupling a gap in r²SCAN+rVV10 is usually too narrow, so it needn't be nearer the real one than the gap without."], "caution": "Some of these results are doubtful; see the notes after them.", "structure": {"cell": {"a": 7.846, "b": 9.11, "c": 7.488}, "sites": [["Ag", "4a", 0.0906, 0.1233, 0], ["In", "4a", 0.0777, 0.626, 0.0045], ["Te", "4a", 0.0786, 0.6299, 0.629], ["Te", "4a", 0.0852, 0.1206, 0.6298]], "relaxed_in": "r²SCAN+rVV10", "starting_structure": "a guess, made by putting other elements into another crystal's structure, and relaxing or resizing it with learned potentials"}, "values": {"refractive_index_at_long_wavelengths": 2.93, "electronic_permittivity": 8.61, "refractive_index_at_589_nm": 3.32, "refractive_index_at_589_nm_by_polarisation": {"along a": 3.33, "along b": 3.34, "along c": 3.3}, "birefringence_at_long_wavelengths": 0.009, "birefringence_at_589_nm": 0.035, "abbe_number": null, "onset_of_direct_absorption_at_1_per_μm_eV": 1.16, "onset_above_band_gap_eV": 0.09, "onset_of_direct_absorption_at_10_per_μm_eV": 2.28, "direct_absorption_at_589_nm_per_μm": 7.8, "efficiency_of_an_ideal_solar_cell_0.5_μm_thick_by_direct_absorption_percent": 29.9}, "measured": ["Measured on AgInTe2 (I-42d): electronic permittivity 6.48 (300 K, E perpendicular to [111]).", "Measured on AgInTe2 (chalcopyrite, I-42d): refractive index 3.4."], "ground_state": {"method": "r²SCAN+rVV10", "program": "dft", "energy_above_hull_meV_per_atom": 6, "magnetic_order": "none"}, "notes_on_the_results": {"notes": ["Every transition is moved up by 0.42 eV, which makes the least direct gap 1.07 eV, as in HSE06. That is also its band gap.", "The transition across r²SCAN+rVV10's least direct gap, at Γ, is allowed: its Kane energy 2|p|²/m is 2.96 eV, as a mean over polarisations (8.9 along a, 0.00 along b and 0.00 along c). Another strong transition lies only 0.09 eV higher, and isn't counted.", "Some polarisation reaches 1 per μm at 1.11 eV, and at 1.21 eV all of them do, a spread of 0.10 eV. By axis, it is first reached at 1.11 eV along a, 1.16 eV along b and 1.21 eV along c.", "Up to 8 eV, the mean ε₂, smoothed, has a peak of 11 at 4.8 eV.", "Light of 589 nm lies above the direct gap, so the index there is the real part of a complex one, which we haven't tested and which can change fast with the wavelength. The mean index rises by 0.1779 from 656 to 486 nm, for an Abbe number of 13.1, which doesn't count, since the crystal absorbs at or near those wavelengths.", "Sunlight (AM1.5G) offers 44.8 mA/cm² above the band gap of 1.07 eV, of which a film 500 nm thick on a mirror, with no reflection at its front, absorbs 41.7. With only the radiative loss of a perfect absorber with that gap, a film's efficiency would be 29.9%.", "Spin–orbit coupling, which is left out, narrows the least direct gap by 0.25 eV, and may move the onsets by as much. The absorption at 589 nm could then be much stronger.", "The remaining notes are on the crystal's structure and ground state.", "The crystal lies 6 meV per atom above another structure of this formula, a measured one (COD 1509412) in space group I-42d."]}, "run_times": {"this_property": ["HSE06 single point with band energies (16 atoms, 36 k-points, bands at 2 k-points): 63 s on 32 vCPUs (AMD EPYC).", "HSE06 single point (16 atoms, 36 k-points): 2.8 min on 32 vCPUs (AMD EPYC).", "r²SCAN+rVV10 single point with independent-particle optics, 2 runs (16 atoms, 72 k-points): 43 s (1 k-point for the optics, 27 empty bands) and 13 min (92 empty bands) on 16 vCPUs (AMD EPYC).", "Together these used 5.7 vCPU-hours."]}}